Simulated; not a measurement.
{"material": "NbSi₂ on c-BN(001)", "family": "contacts to nitride semiconductors", "design": {"semiconductor": "c-BN", "face": "(001)", "contact": "NbSi2"}, "name": "NbSi₂ on c-BN(001)", "semiconductor": "c-BN", "semiconductor_face": "(001)", "contact": "NbSi2", "contact_structure": "CrSi₂ type", "contact_space_group": "P6_222", "spin": "none, so any magnetic order is left out", "terminating_element": null, "segregated_element": null, "method": "Periodic cells of alternating semiconductor and contact, each with two interfaces and its own orientation of the contact, which takes the strain. The learned potential PET-MAD chose each cell's endings and arrangement. Our DFT code then relaxed all but the semiconductor's middle in r²SCAN (PAW, 480 eV). A barrier joins r²SCAN's Fermi level to the bulk's HSE06 band edges through the electrostatic potential in that middle, with spin–orbit coupling in the valence edge. It and the interface energy are means of the cell's two interfaces. The interface energy is against the bulk semiconductor and the strained contact, whose strain energy is the learned potential's, at the chemical potentials given, which are in the middle of any range that is left free, and against the pure element for any added atoms. That with no reservoir has each cell at the potentials that favour it least, of those that the two crystals allow. A relaxation has settled once its forces are under 0.12 eV/Å and the next step promises under 0.03 eV, or once they are under 0.35 eV/Å and two steps have gained under 0.03 eV.", "check_against_measurements": {"summary": "This method failed its comparison with measurements on such contacts. Against published electron barriers of 13 contacts on GaN and AlN, it was 1.16 eV off (root mean square), though studies of n-type and p-type layers differ by more than that among themselves. Within one study, the difference between two contacts was 1.00 eV off, which is worse than the 0.42 eV of predicting none. AlGaN₂, BN, most compounds and interface energies are unchecked. That comparison came before the search was made to favour stoichiometric faces, and a rerun of most of its cases was still worse than predicting none. The calculated gaps of GaN and AlN are 3.15 and 5.61 eV, against a measured 3.43 (Liu et al., MRS Proceedings) and 6.02 (Physical Review B 82, 075208, 2010). So these values are this method's, and aren't known to be a real contact's.", "properties": {}}, "notes": ["with one cell, the barrier is that of the arrangement found, and another search could give a different one", "every interface is clean and at 0 K; the search lets the outer 3 to 4 Å of each crystal mix, which for a reactive metal can take up most or all of the contact, as that may be only 11 Å thick", "the search is short and can miss the lowest arrangement, and the barriers have no image lowering or band bending", "the k-mesh is shifted to leave out the zone's centre, so states at a band's very edge aren't sampled; a negative barrier means that the Fermi level lies in the band, and its size is rough", "VASP supplied the band edges' small steps from the k-mesh to the true extrema, and the spin–orbit shift", "in choosing the cells, any more or less N than a stoichiometric face has was priced at whichever end of the semiconductor's range of chemical potentials favours it least"], "electron_barrier_eV": 3.14, "hole_barrier_eV": 2.64, "hse06_band_gap_eV": 5.78, "interface_energy_J_per_m2": 3.88, "interface_energy_with_no_reservoir_J_per_m2": 4.31, "values_are": "means over the cells", "cells_without_a_result": 0, "barrier_standard_error_eV": 0.27, "barrier_standard_error_is": "from the 0.27 eV by which such a contact's cells usually scatter", "chemical_potentials_against_the_elements_eV": {"B": -1.32, "N": -1.32, "Nb": -0.8, "Si": -0.4}, "cells": [{"contact_face": "(10-11)", "contact_strains_percent": [6.6, -1.5], "area_angstrom2": 39.2, "formula": "B60N61Nb12Si22", "electron_barrier_eV": 3.14, "hole_barrier_eV": 2.64, "interface_energy_J_per_m2": 3.88, "rough_electron_barriers_at_the_semiconductors_upper_and_lower_faces_from_the_field_in_its_middle_eV": [2.92, 3.37], "k_mesh": [6, 4, 1], "largest_force_eV_per_angstrom": 0.219, "relaxation_settled": true, "thickest_mixed_layer_angstrom": 0.0, "contact_atoms": 34, "contact_atoms_over_3.6_angstrom_from_the_semiconductors": 20, "structure_from_the_learned_potential": {"lattice_angstrom": [[-5.11, 0.0, 0.0], [-2.555, -7.665, 0.0], [1.391, -1.005, 32.171]], "species": ["Si", "Nb", "Si", "Nb", "Nb", "Si", "Si", "Si", "N", "N", "N", "N", "B", "B", "B", "B", "B", "B", "N", "N", "N", "N", "N", "N", "B", "B", "B", "B", "B", "B", "N", "N", "N", "N", "N", "N", "B", "B", "B", "B", "B", "B", "N", "N", "N", "N", "N", "N", "B", "B", "B", "B", "B", "B", "N", "N", "N", "N", "N", "N", "B", "B", "B", "B", "B", "B", "N", "N", "N", "N", "N", "N", "B", "B", "B", "B", "B", "B", "N", "N", "N", "N", "N", "N", "B", "B", "B", "B", "B", "B", "N", "N", "N", "N", "N", "N", "B", "B", "B", "B", "B", "B", "N", "N", "N", "N", "N", "N", "B", "B", "B", "B", "B", "B", "N", "N", "N", "N", "N", "N", "B", "B", "B", "B", "B", "B", "N", "N", "N", "Si", "Nb", "Nb", "Nb", "Si", "Si", "Si", "Si", "Si", "Si", "Nb", "Nb", "Nb", "Si", "Si", "Si", "Si", "Si", "Si", "Nb", "Nb", "Nb", "Si", "Si", "Si", "Si"], "cartesian_positions_angstrom": [[-3.923, -7.611, -11.416], [-2.586, -2.163, -10.972], [-2.64, -4.68, -10.937], [-6.352, -6.698, -10.108], [-5.182, -4.019, -9.731], [-3.796, -6.464, -9.29], [-3.782, -1.85, -8.714], [-1.36, -1.882, -8.696], [-6.35, -5.086, -8.219], [-3.86, -5.102, -8.137], [-3.843, -0.164, -8.088], [-1.27, -0.164, -8.057], [-2.529, -5.056, -7.369], [-5.129, -5.13, -7.28], [-5.09, -0.035, -7.189], [-2.575, -0.028, -7.185], [-5.105, -2.543, -7.12], [-2.552, -2.494, -7.082], [-2.543, -6.382, -6.356], [-2.549, -3.816, -6.35], [-5.114, -3.831, -6.336], [-5.123, -6.393, -6.326], [-5.106, -1.284, -6.247], [-2.558, -1.258, -6.212], [-3.824, -6.386, -5.445], [-6.396, -6.38, -5.429], [-3.831, -3.841, -5.422], [-6.387, -3.832, -5.419], [-3.833, -1.274, -5.345], [-1.272, -1.271, -5.35], [-3.832, -5.115, -4.524], [-6.384, -5.104, -4.52], [-3.834, -2.569, -4.504], [-3.829, -7.648, -4.506], [-6.396, -7.65, -4.499], [-1.278, -2.563, -4.502], [-5.109, -5.11, -3.608], [-5.11, -2.562, -3.602], [-2.552, -5.11, -3.61], [-2.555, -2.561, -3.603], [-2.554, 0.007, -3.605], [-0.003, 0.006, -3.601], [-5.11, -3.832, -2.71], [-5.11, -1.278, -2.71], [-2.555, -3.832, -2.71], [-2.555, -1.278, -2.71], [-5.11, -6.387, -2.71], [-2.555, -6.387, -2.71], [-3.832, -6.387, -1.807], [-3.832, -3.832, -1.807], [-6.387, -6.387, -1.807], [-1.278, -3.832, -1.807], [-1.278, -1.278, -1.807], [-3.832, -1.278, -1.807], [-3.832, -5.11, -0.903], [-3.832, -2.555, -0.903], [-6.387, -5.11, -0.903], [-1.278, -2.555, -0.903], [-1.278, 0.0, -0.903], [-3.832, 0.0, -0.903], [0.0, 0.0, 0.0], [-2.555, -5.11, 0.0], [-2.555, 0.0, 0.0], [-5.11, -5.11, 0.0], [-5.11, -2.555, 0.0], [-2.555, -2.555, 0.0], [-2.555, -6.387, 0.903], [-2.555, -3.832, 0.903], [-5.11, -6.387, 0.903], [-5.11, -3.832, 0.903], [-5.11, -1.278, 0.903], [-2.555, -1.278, 0.903], [-3.832, -1.278, 1.807], [-6.387, -6.387, 1.807], [-1.278, -1.278, 1.807], [-3.832, -6.387, 1.807], [-3.832, -3.832, 1.807], [-1.278, -3.832, 1.807], [-3.832, 0.0, 2.71], [-6.387, -5.11, 2.71], [-1.278, 0.0, 2.71], [-3.832, -5.11, 2.71], [-3.832, -2.555, 2.71], [-1.278, -2.555, 2.71], [-2.555, -2.552, 3.604], [-2.553, 0.005, 3.606], [-5.108, -2.557, 3.608], [-0.0, -0.0, 3.603], [-2.553, -5.107, 3.604], [-5.11, -5.113, 3.602], [-5.114, -1.273, 4.508], [-5.111, -6.384, 4.515], [-5.11, -3.842, 4.512], [-2.556, -1.276, 4.51], [-2.556, -6.388, 4.509], [-2.552, -3.83, 4.51], [-3.836, -1.271, 5.389], [-3.831, -3.84, 5.396], [-6.387, -6.381, 5.4], [-1.278, -1.268, 5.4], [-6.386, -3.838, 5.401], [-3.831, -6.387, 5.407], [-3.844, -2.559, 6.285], [-6.383, -7.656, 6.3], [-1.291, -2.548, 6.302], [-6.382, -5.113, 6.316], [-3.826, -5.116, 6.318], [-3.836, -7.66, 6.325], [-2.577, -2.572, 7.16], [-5.118, -2.575, 7.167], [-7.64, -7.658, 7.186], [-5.128, -7.65, 7.202], [-2.542, -5.106, 7.206], [-5.104, -5.101, 7.208], [-5.109, -1.27, 8.089], [-2.613, -1.285, 8.093], [-2.572, -3.808, 8.093], [-5.117, -3.834, 8.118], [-2.499, -6.417, 8.148], [-5.073, -6.376, 8.156], [-3.871, -1.557, 8.914], [-1.317, -1.204, 8.905], [-1.295, -3.657, 8.965], [-6.328, -6.269, 8.998], [-3.845, -3.864, 9.051], [-3.744, -6.445, 9.109], [-1.321, -0.114, 9.899], [-3.921, -2.581, 9.934], [-3.65, -5.131, 9.954], [-1.728, -4.981, 10.541], [-1.15, -2.214, 10.937], [-5.049, -6.858, 11.438], [-3.843, -3.888, 11.938], [-3.916, -1.286, 12.108], [-2.53, -6.154, 12.604], [-1.159, -0.635, 13.16], [-1.159, -3.215, 13.23], [-5.046, -5.336, 13.786], [-3.86, -2.427, 14.313], [-6.335, -7.506, 14.359], [-2.542, -4.613, 14.898], [-1.24, -1.708, 15.506], [-3.88, -6.783, 15.541], [-5.064, -3.906, 16.025], [-6.27, -6.069, 16.642], [-3.704, -0.947, 16.706], [-2.519, -3.106, 17.291], [-1.334, -0.247, 17.826], [-3.793, -5.31, 17.817], [-5.075, -2.413, 18.394], [-6.337, -7.181, 19.004], [-6.431, -4.594, 18.987], [-2.525, -1.657, 19.636], [-3.703, -3.823, 20.14], [-3.664, -6.402, 20.168]]}, "structure_relaxed_in_r2scan": {"lattice_angstrom": [[-5.11, 0.0, 0.0], [-2.555, -7.665, 0.0], [1.345, -1.068, 32.196]], "species": ["Si", "Nb", "Si", "Nb", "Nb", "Si", "Si", "Si", "N", "N", "N", "N", "B", "B", "B", "B", "B", "B", "N", "N", "N", "N", "N", "N", "B", "B", "B", "B", "B", "B", "N", "N", "N", "N", "N", "N", "B", "B", "B", "B", "B", "B", "N", "N", "N", "N", "N", "N", "B", "B", "B", "B", "B", "B", "N", "N", "N", "N", "N", "N", "B", "B", "B", "B", "B", "B", "N", "N", "N", "N", "N", "N", "B", "B", "B", "B", "B", "B", "N", "N", "N", "N", "N", "N", "B", "B", "B", "B", "B", "B", "N", "N", "N", "N", "N", "N", "B", "B", "B", "B", "B", "B", "N", "N", "N", "N", "N", "N", "B", "B", "B", "B", "B", "B", "N", "N", "N", "N", "N", "N", "B", "B", "B", "B", "B", "B", "N", "N", "N", "Si", "Nb", "Nb", "Nb", "Si", "Si", "Si", "Si", "Si", "Si", "Nb", "Nb", "Nb", "Si", "Si", "Si", "Si", "Si", "Si", "Nb", "Nb", "Nb", "Si", "Si", "Si", "Si"], "cartesian_positions_angstrom": [[-3.875, -7.594, -11.401], [-2.526, -2.144, -11.013], [-2.716, -4.678, -10.976], [-6.377, -6.618, -10.135], [-5.188, -4.021, -9.687], [-3.8, -6.47, -9.285], [-3.769, -1.865, -8.775], [-1.38, -1.905, -8.717], [-6.351, -5.091, -8.227], [-3.857, -5.099, -8.149], [-3.847, -0.188, -8.132], [-1.282, -0.175, -8.066], [-2.526, -5.06, -7.382], [-5.128, -5.143, -7.294], [-5.088, -0.038, -7.228], [-2.588, -0.04, -7.215], [-5.001, -2.55, -7.131], [-2.623, -2.498, -7.106], [-2.542, -6.392, -6.374], [-2.55, -3.81, -6.36], [-5.105, -3.833, -6.342], [-5.12, -6.408, -6.346], [-5.106, -1.293, -6.269], [-2.567, -1.269, -6.232], [-3.824, -6.394, -5.465], [-6.392, -6.387, -5.454], [-3.824, -3.845, -5.426], [-6.389, -3.829, -5.436], [-3.836, -1.27, -5.355], [-1.277, -1.278, -5.37], [-3.831, -5.12, -4.539], [-6.387, -5.11, -4.537], [-3.832, -2.566, -4.5], [-3.824, -7.656, -4.507], [-6.393, -7.652, -4.498], [-1.276, -2.566, -4.505], [-5.109, -5.111, -3.627], [-5.11, -2.563, -3.604], [-2.554, -5.111, -3.627], [-2.553, -2.562, -3.605], [-2.553, 0.009, -3.61], [0.002, 0.008, -3.606], [-5.11, -3.832, -2.71], [-5.11, -1.278, -2.71], [-2.555, -3.832, -2.71], [-2.555, -1.278, -2.71], [-5.11, -6.387, -2.71], [-2.555, -6.387, -2.71], [-3.832, -6.387, -1.807], [-3.832, -3.832, -1.807], [-6.387, -6.387, -1.807], [-1.278, -3.832, -1.807], [-1.278, -1.278, -1.807], [-3.832, -1.278, -1.807], [-3.832, -5.11, -0.903], [-3.832, -2.555, -0.903], [-6.387, -5.11, -0.903], [-1.278, -2.555, -0.903], [-1.278, 0.0, -0.903], [-3.832, 0.0, -0.903], [0.0, 0.0, 0.0], [-2.555, -5.11, 0.0], [-2.555, 0.0, 0.0], [-5.11, -5.11, 0.0], [-5.11, -2.555, 0.0], [-2.555, -2.555, 0.0], [-2.555, -6.387, 0.903], [-2.555, -3.832, 0.903], [-5.11, -6.387, 0.903], [-5.11, -3.832, 0.903], [-5.11, -1.278, 0.903], [-2.555, -1.278, 0.903], [-3.832, -1.278, 1.807], [-6.387, -6.387, 1.807], [-1.278, -1.278, 1.807], [-3.832, -6.387, 1.807], [-3.832, -3.832, 1.807], [-1.278, -3.832, 1.807], [-3.832, 0.0, 2.71], [-6.387, -5.11, 2.71], [-1.278, 0.0, 2.71], [-3.832, -5.11, 2.71], [-3.832, -2.555, 2.71], [-1.278, -2.555, 2.71], [-2.554, -2.557, 3.61], [-2.554, 0.002, 3.611], [-5.111, -2.556, 3.61], [-0.001, 0.003, 3.612], [-2.555, -5.111, 3.609], [-5.11, -5.112, 3.609], [-5.111, -1.274, 4.515], [-5.113, -6.387, 4.516], [-5.114, -3.836, 4.512], [-2.561, -1.277, 4.514], [-2.557, -6.386, 4.517], [-2.559, -3.835, 4.514], [-3.836, -1.272, 5.413], [-3.837, -3.839, 5.408], [-6.388, -6.385, 5.418], [-1.281, -1.275, 5.415], [-6.391, -3.84, 5.412], [-3.835, -6.387, 5.421], [-3.845, -2.56, 6.301], [-6.385, -7.657, 6.321], [-1.284, -2.556, 6.313], [-6.386, -5.114, 6.323], [-3.832, -5.113, 6.321], [-3.833, -7.662, 6.333], [-2.576, -2.566, 7.191], [-5.116, -2.573, 7.202], [-7.644, -7.653, 7.229], [-5.124, -7.642, 7.236], [-2.555, -5.114, 7.227], [-5.102, -5.118, 7.23], [-5.112, -1.273, 8.109], [-2.606, -1.289, 8.113], [-2.572, -3.815, 8.097], [-5.122, -3.847, 8.123], [-2.509, -6.402, 8.161], [-5.076, -6.366, 8.168], [-3.87, -1.504, 8.965], [-1.316, -1.19, 8.918], [-1.301, -3.802, 8.949], [-6.33, -6.281, 9.035], [-3.847, -3.871, 9.063], [-3.75, -6.426, 9.123], [-1.329, -0.116, 9.934], [-3.962, -2.583, 9.944], [-3.64, -5.117, 9.975], [-1.723, -4.945, 10.592], [-1.16, -2.196, 10.943], [-5.096, -6.87, 11.409], [-3.958, -3.892, 11.867], [-3.988, -1.25, 12.131], [-2.614, -6.119, 12.668], [-1.206, -0.618, 13.167], [-1.186, -3.234, 13.222], [-5.087, -5.326, 13.797], [-3.902, -2.466, 14.3], [-6.361, -7.527, 14.37], [-2.554, -4.634, 14.934], [-1.301, -1.734, 15.5], [-3.92, -6.807, 15.547], [-5.091, -3.934, 16.029], [-6.29, -6.098, 16.644], [-3.745, -0.987, 16.706], [-2.54, -3.138, 17.326], [-1.378, -0.291, 17.828], [-3.825, -5.351, 17.827], [-5.097, -2.458, 18.419], [-6.404, -7.22, 18.999], [-6.445, -4.645, 18.97], [-2.565, -1.699, 19.64], [-3.715, -3.903, 20.168], [-3.711, -6.473, 20.201]]}}], "notes_on_the_results": {"notes": ["the search could add or remove atoms at the chemical potentials given, as if from a reservoir, and the interface energy includes what that gained; had the two crystals been their only source, with pure elements left over, the same cells would give 4.31 J/m², or less if those elements reacted in turn"]}, "run_times": ["structure search with the learned potential PET-MAD (155 atoms): 1,230 s on 16 vCPUs (AMD EPYC).", "r²SCAN relaxation in our DFT code (155 atoms): 346 s on 16 vCPUs (AMD EPYC).", "r²SCAN single point in our DFT code (155 atoms): 299 s on 16 vCPUs (AMD EPYC)."]}